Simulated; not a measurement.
{"formula": "TlSc5S8", "space_group": "C2/m", "property": "effective masses", "method": {"name": "r²SCAN without spin–orbit coupling or phonons, as the bare bands' conductivity masses, averaged over each edge's carriers at 300 K", "program": "The DFT code and BoltzTraP2 26.3.1", "known_error": "In our tests against HSE06 with spin–orbit coupling, r²SCAN's mean masses were 8% off for the electrons of 12 semiconductors and 13% off for the holes of nine, which were mostly too light."}, "notes": ["A carrier's mass is the harmonic mean over directions.", "The distance to the next band is the least at one k-point, among the states within 0.1 eV of the edge.", "Spin–orbit coupling on its heavy atoms can change the masses markedly.", "Coordinates of k are in the reciprocal axes of the conventional cell.", "The remaining notes are on the crystal's structure and ground state.", "The gap in r²SCAN is typically 20 to 30% too narrow, by our tests."], "structure": {"cell": {"a": 19.15, "b": 3.724, "c": 9.145, "beta": 104.8}, "sites": [["Tl", "2a", 0, 0, 0], ["Sc", "2d", 0, 0.5, 0.5], ["Sc", "4i", 0.1556, 0, 0.4561], ["Sc", "4i", 0.2038, 0, 0.8417], ["S", "4i", 0.0782, 0, 0.6485], ["S", "4i", 0.2677, 0, 0.3505], ["S", "4i", 0.3312, 0, 0.0078], ["S", "4i", 0.4187, 0, 0.6889]], "relaxed_in": "r²SCAN", "starting_structure": "a calculated one from the Alexandria database"}, "values": {"electron_mass_mₑ": 0.8, "electron_masses_by_direction_mₑ": {"at 12° from the normal to the bc plane": 0.63, "along b": 0.66, "at 12° from c": 1.5}, "electron_density_of_states_mass_mₑ": 1.3, "effective_density_of_conduction_states_at_300_K_per_cm3": 3.7e+19, "conduction_bottom_at": "zone-boundary point k = (0.5, 0.5, 0)", "distance_to_the_next_conduction_band_eV": 0.19, "hole_mass_mₑ": 0.73, "hole_masses_by_direction_mₑ": {"along b": 0.45, "normal to the bc plane": 0.69, "along c": 2.3}, "hole_density_of_states_mass_mₑ": 1.1, "effective_density_of_valence_states_at_300_K_per_cm3": 2.7e+19, "valence_top_at": "Γ", "distance_to_the_next_valence_band_eV": 0.0}, "ground_state": {"method": "r²SCAN", "program": "dft", "energy_above_hull_meV_per_atom": 15, "magnetic_order": "none"}, "run_times": {"this_property": ["r²SCAN single point with band energies, 6 runs (14 atoms, 36 k-points): from 6 s (bands at 60 k-points) to 48 s (bands at 320 k-points) on 16 vCPUs, summing to 98 s.", "BoltzTraP2, band interpolation and Boltzmann transport (14 atoms, 5 bands, 716 irreducible k-points): 36 s on 4 vCPUs (AMD EPYC).", "Together these used 29 vCPU-minutes."]}}